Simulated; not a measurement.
{"formula": "Nb2VFe3", "space_group": "P6_3/mmc", "property": "optical response and colour of a metal", "method": {"name": "r²SCAN", "program": "dft", "known_error": "In our tests on 21 metals, its reflectance near 633 nm missed the measured one by 4 percentage points in the median, but by 19 to 28 in copper, TiN and AuAl₂, and in an earlier test by 38 in VN."}, "notes": ["The spectrum is that of independent particles, without local fields or spin–orbit coupling. The free electrons' damping isn't calculated, but taken as 0.1 eV. The transitions between bands are smeared by 0.1 eV, and their lifetimes, which would smooth peaks and dips, are left out.", "A reflectance is a flat surface's at normal incidence, and the colour is that of its mirror reflection in daylight. They and ε are means over polarisations. The film is free-standing and has that mean ε, and the sunlight is AM1.5G. The sphere is far smaller than the wavelength, and a value for a range is a mean over photon energy. The dip is the lowest clear local minimum from 390 to 750 nm, and its place is only rough.", "These are the figures of the magnetic order that is given, and can change much with that order. The plasma energy and colour can be far off if the moments are false.", "The lowest plasmon is taken as the first energy at which ε₁ rises through zero with an ε₂ under 2, or under 5 if that zero is sharp. The strongest peak of energy loss can lie far higher. Over 8 eV ε₁ often grazes zero, so the plasmon can be many eV wide, and another zero could have counted. Its energy hasn't been tested against measurement.", "The remaining notes are on the crystal's structure and ground state.", "r²SCAN can give a metal moments that are too large, or that the real one lacks, and can choose the wrong order."], "structure": {"cell": {"a": 4.881, "c": 8.089}, "sites": [["Nb", "4f", "1/3", "2/3", 0.0611], ["V", "2a", 0, 0, 0], ["Fe", "6h", 0.8311, 0.6622, 0.25]], "relaxed_in": "r²SCAN", "starting_structure": "a calculated one from the Open Quantum Materials Database"}, "values": {"unscreened_plasma_energy_of_free_electrons_eV": 2.14, "least_unscreened_plasma_energy_over_polarisations_eV": 1.66, "polarisation_of_plasmon_and_onset": "across c", "lowest_plasmon_eV": 9.71, "interband_onset_eV": null, "reflectance_percent": {"450 nm": 55, "550 nm": 61, "633 nm": 62, "650 nm": 62}, "permittivity_at_633_nm": {"ε1": -2.6, "ε2": 32}, "dip_in_reflectance": {"wavelength_nm": 440, "reflectance_percent": 54}, "interband_ε2": {"0.5 eV": 105, "0.75 eV": 77, "1 eV": 69, "1.25 eV": 51, "1.5 eV": 43, "2 eV": 31, "3 eV": 21, "5 eV": 9.9}, "plasmonic_quality_−ε1/ε2_at_633_nm": 0.08, "colour_CIELAB": {"L*": 82, "a*": -1, "b*": 5, "C*": 5}, "sunlight_absorbed_by_an_opaque_piece_percent": 36, "daylight_through_a_10_nm_film_percent": 15, "width_of_hyperbolic_range_eV": 0.0, "absorption_of_a_small_sphere_in_water_um2_per_um3": {"400 to 700 nm": 11, "700 to 1350 nm": 3.1}, "mean_interband_ε2_from_800_to_2500_nm": 66}, "ground_state": {"method": "r²SCAN", "program": "dft", "energy_above_hull_meV_per_atom": 0, "magnetic_order": "antiferromagnetic"}, "notes_on_the_results": {"notes": ["The free electrons' plasma energy is 2.14 eV (2.3 across c and 1.7 along c). The plasmon is given for light polarised across c, where the crystal conducts best. That polarisation's ε₁ first rises through zero at 0.12 eV, but with an ε₂ of 277 that is too damped to count as a plasmon. The lowest zero that is sharp, or has little loss, is the plasmon at 9.71 eV.", "For light polarised across c, the ε₂ of the transitions between bands is already over 1 at 0.3 eV, the lowest energy that is looked at, so no onset is given. A clear window, in which it stays under 1 just above the plasmon, is looked for only where the plasmon lies under 5 eV.", "The absorption of a small sphere of it in water has no strong, clear peak between 0.5 and 5 eV, but rises to 48 μm² per μm³ by 5 eV. The sphere's plasmon needs ε₁ near −3.5 and a small ε₂.", "From 0.99 eV to 1.80 eV, ε₁ is negative for one polarisation and positive for another, and that is the widest of several such stretches. But to count as hyperbolic it has to be larger in size than ε₂ in both, and no such range is 0.05 eV wide. Within that stretch it comes nearest at 1.57 eV, where ε is −7.6 + 39i across c and 8.9 + 45i along c."]}, "run_times": {"this_property": ["r²SCAN single point with independent-particle optics (12 atoms, 600 k-points, 200 bands, k·p interpolation between the k-points, spin-polarised): 1.8 min on 16 vCPUs (AMD EPYC)."]}}